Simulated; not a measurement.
{"formula": "GdIn3S6", "space_group": "P2_1/m", "property": "band gap", "method": {"name": "HSE06, without phonons or spin–orbit coupling", "program": "dft", "known_error": "In our tests on 150 semiconductors to which it gave 1 to 4 eV, HSE06 missed the measured gap by 0.3 eV on average, and was up to about 1 eV too narrow in ionic ones."}, "notes": ["The least direct gap is taken within one spin.", "HSE06's band edges were sought on its k-mesh, at points where the ground state's bands lie at or near their edges, and where its own levels pointed to a narrower gap. So a place that symmetry doesn't fix is usually taken from those bands, and is only rough.", "HSE06 with spin–orbit coupling isn't set up here for magnets.", "Spin–orbit coupling, which is left out, may change this gap.", "Coordinates of k are in the reciprocal axes of the conventional cell.", "The remaining notes are on the crystal's structure and ground state.", "r²SCAN can choose the wrong magnetic order, or give one to a crystal that really has none."], "caution": "The crystal's structure or ground state is in some doubt; see the notes after the results.", "values": {"band_gap_eV": 1.93, "gap_type": "indirect", "valence_top_at": "near k = (0.43, 0.17, 0.01)", "conduction_bottom_at": "Γ", "least_direct_gap_eV": 2.11, "least_direct_gap_at": "Γ", "band_gap_with_spin_orbit_eV": null}, "structure": {"cell": {"a": 10.883, "b": 3.865, "c": 11.242, "beta": 112.14}, "sites": [["Gd", "2e", 0.2035, 0.25, 0.0524], ["In", "2e", 0.3339, 0.25, 0.4402], ["In", "2e", 0.597, 0.25, 0.1694], ["In", "2e", 0.9823, 0.25, 0.7044], ["S", "2e", 0.1046, 0.25, 0.4514], ["S", "2e", 0.2397, 0.25, 0.7967], ["S", "2e", 0.5612, 0.25, 0.3958], ["S", "2e", 0.5877, 0.25, 0.9275], ["S", "2e", 0.7598, 0.25, 0.7425], ["S", "2e", 0.9631, 0.25, 0.102]], "relaxed_in": "r²SCAN", "starting_structure": "a calculated one from the Open Quantum Materials Database"}, "ground_state": {"method": "r²SCAN", "program": "dft", "energy_above_hull_meV_per_atom": 28, "band_gap_eV": 1.52, "magnetic_order": "ferromagnetic", "kind_of_order_is_decided_in_this_method": false}, "notes_on_the_results": {"notes": ["Both edges belong to the majority spin.", "The remaining notes are on the crystal's structure and ground state.", "The magnetic order is undecided, since the lowest states are too close to rank with confidence."]}, "run_times": {"this_property": ["HSE06 single point with band energies (20 atoms, 18 k-points, bands at 7 k-points, spin-polarised): 55 s on 16 vCPUs (AMD EPYC).", "PBEsol+U single point (20 atoms, 8 k-points, spin-polarised): 15 s on 4 vCPUs (Intel Xeon).", "HSE06 single point (20 atoms, 18 k-points, spin-polarised): 47 s on 16 vCPUs (AMD EPYC).", "Together these used 28 vCPU-minutes."]}}